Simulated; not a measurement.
{"formula": "HfSe3", "space_group": "Cmcm", "property": "surface energy and band edges", "of": {"face": "(1 3 0)", "termination": "Se, with Se (out of HfSe) at 1.80 Å, Hf (out of HfSe) at 1.94 Å, Se at 3.21 Å and Se at 4.12 Å beneath it as cut"}, "method": {"name": "r²SCAN+rVV10 on a slab, with HSE06 for the band edges that are marked so", "program": "dft", "known_error": "In our tests on ten faces, ionisation energies were on average 0.4 eV off in HSE06 and 0.8 in r²SCAN, and up to 1.1 and 1.7 too low (MgO), and seven faces' affinities 0.3 and 0.4 eV off on average, and up to 0.9 and 1.2; the surface energy is untested."}, "notes": ["Layers, chains or molecules can stay where the learned potential left them, with forces under the limit, so the outer atoms' moves are unsure.", "The cut isn't flat, but goes round some atoms.", "The cut breaks 4.3 Hf–Se (2.87 Å) bonds per nm², for the two new faces together.", "The slab is bare and stoichiometric. A learned potential (PET-OMat) chose its cut and starting positions, from which r²SCAN+rVV10 relaxed it, with its middle held. A reconstruction may have been missed.", "The values leave out spin–orbit coupling."], "caution": "The crystal's structure or ground state is in some doubt; see the notes after the results.", "values": {"surface_energy_J_per_m2": 0.36, "ionisation_energy_eV": 5.24, "electron_affinity_eV": 4.87, "ionisation_energy_hse06_eV": 5.43, "electron_affinity_hse06_eV": 4.63, "gap_at_face_eV": 0.36, "tensile_surface_stress_averaged_over_directions_N_per_m": 0.3, "outer_atoms_move_out_from_slab_middle_A": {"Se": -0.15}}, "structure": {"cell": {"a": 5.403, "b": 19.08, "c": 3.726}, "sites": [["Hf", "4c", 0, 0.1731, 0.25], ["Se", "4c", 0, 0.7239, 0.25], ["Se", "8g", 0.2185, 0.9113, 0.25]], "relaxed_in": "r²SCAN+rVV10", "starting_structure": "a calculated one from the Alexandria database", "slab": {"atoms": 40, "thickness_A": 20.6, "surface_cell": {"a": 3.73, "b": 12.52, "gamma": 90.0}}}, "ground_state": {"method": "r²SCAN+rVV10", "program": "dft", "energy_above_hull_meV_per_atom": 7, "magnetic_order": "none"}, "notes_on_the_results": {"notes": ["Another cut of this face gives 0.32 J/m².", "The remaining notes are on the crystal's structure and ground state.", "The crystal lies 7 meV per atom above another structure of this formula, one from the Materials Project in space group P2_1/m.", "In r²SCAN+rVV10, a gap as narrow as this crystal's is often half the real one, or less."]}, "run_times": {"this_property": ["The learned potential PET-OMat, first guess at the structure, which DFT may not use (8 atoms): 10 s on 4 vCPUs (AMD EPYC).", "The learned potential PET-OMat, screening and relaxations of candidate slabs, 3 runs (at most 128 atoms): from 38 s (1 face) to 4.1 min (13 faces) on 16 vCPUs, summing to 5.6 min.", "r²SCAN+rVV10 relaxation in a fixed cell, 10 runs (cell with vacuum): from 12 s (24 atoms, 30 k-points, 2 steps) to 78 s (40 atoms, 12 k-points, 6 steps) on 16 vCPUs, summing to 5.8 min.", "r²SCAN+rVV10 single point, 8 runs: from 17 s (16 atoms, 15 k-points, cell with vacuum) to 57 s (24 atoms, 10 k-points, cell with vacuum) on 4 vCPUs (Intel Xeon), summing to 4.8 min.", "r²SCAN+rVV10 single point, 10 runs (cell with vacuum): from 10 s (24 atoms, 10 k-points) to 81 s (40 atoms, 24 k-points) on 16 vCPUs, summing to 5.0 min.", "r²SCAN+rVV10 single point with band energies, 5 runs (cell with vacuum): from 32 s (32 atoms, 24 k-points, bands at 21 k-points) to 2.1 min (40 atoms, 24 k-points, bands at 21 k-points) on 16 vCPUs, summing to 6.7 min.", "r²SCAN+rVV10 single point with band energies, 2 runs (8 atoms, bands at 1 k-point): 8 s (105 k-points) and 9 s (96 k-points) on 4 vCPUs (AMD EPYC).", "HSE06 single point with band energies (8 atoms, 105 k-points, bands at 3 k-points): 52 s on 16 vCPUs (AMD EPYC).", "HSE06 single point, 5 runs (cell with vacuum): from 20 s (16 atoms, 15 k-points) to 3.3 min (24 atoms, 10 k-points) on 16 vCPUs, summing to 8.2 min.", "Together these used 8.9 vCPU-hours.", "These runs were for 5 cuts of its faces together."]}}